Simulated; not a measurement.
{"material": "amorphous Y₀.₇Ca₀.₃O₁.₃₅ on GaN", "family": "amorphous insulators on GaN and silicon carbide", "design": {"channel": "GaN", "host": "Y", "guest": "Ca", "share": 0.3, "nitrogen": 0}, "what": "one cell of amorphous Y₀.₇Ca₀.₃O₁.₃₅", "formula": "Ca13Y30O58", "method": "Quenched from the melt with the learned potential PET-MAD, which also gave the vibrations, and relaxed with its cell in r²SCAN (our DFT code). The gap with vibrations is from one snapshot, so its difference from the gap at rest is noisy. A gap is at Γ. It passes over one filled level for every 20 anions, and up to as many empty ones that are spread over fewer than ten atoms. The optical permittivity is from r²SCAN in VASP.", "check_against_measurements": {"summary": "Barriers for holes were compared with 18 photoemission values from three groups, mostly of simple oxides on GaN. A change of insulator within one group's values was 0.63 eV off, against 1.03 eV for predicting no change, but among the metal oxides alone it was hardly better than predicting no change. Barriers for electrons failed the same check (1.6 eV off, no better than no change), and oxynitrides, the interface's own dipole and the other properties are unchecked.", "properties": {"barrier for holes": {"bar": "missed, with an error in a change of 0.63 eV, where 0.5 was allowed and predicting no change gives 1.03", "least_change_taken_as_resolved": "0.65 eV"}}, "failed": {"barrier for electrons": "an error in a change of 1.63 eV, against a bar of 0.50 and 1.60 for predicting no change"}}, "known_limit": "Against 12 measured cases on GaN and SiC, ten of this method's conduction edges were within about 0.8 eV, as often high as low. MgO's was about 3 eV too low, and that of an oxide of Al and Ti 1.5 eV too high. So a change in the barrier for electrons between insulators was no better than predicting none.", "caveats": ["By our own rule, a cell is partly crystallised if its cations' strongest Bragg peak is over half a perfect crystal's. Glassy ones have 0.15 to 0.4 of it, and some lie between.", "The hybrid's gaps of these glasses can miss those of real films by about 2 eV either way. Silica's is 9.9 eV against a measured 8.9 (Afanas'ev and Stesmans, 2000), and MgO's barriers on GaN are 2.3 eV for holes and 0.1 for electrons, against a measured 1.2 and 2.8 (Supardan and colleagues, 2019)."], "quench_ps": 13.8, "partly_crystallised": false, "density_g_cm3": 4.313, "optical_permittivity_zz": 3.595, "gap_ev": {"r2scan": 3.794, "hse06": 4.774, "dielectric_dependent_pbe0": 5.755, "dielectric_dependent_pbe0_with_vibrations": 5.689}, "cations": {"Ca": {"anions_around": 5.385, "median_bond_angstrom": 2.355}, "Y": {"anions_around": 5.933, "median_bond_angstrom": 2.262}}, "largest_force_left_ev_angstrom": 0.058, "structure_from_learned_potential": {"lattice_angstrom": [[11.678, 0.0, 0.0], [0.0, 11.678, 0.0], [0.0, 0.0, 11.678]], "sites_fractional": [["O", 0.2702, 0.0511, 0.9578], ["Ca", 0.9796, 0.1531, 0.3228], ["Y", 0.1899, 0.3822, 0.4033], ["O", 0.0282, 0.0754, 0.9656], ["Ca", 0.5215, 0.7787, 0.2079], ["O", 0.7282, 0.2726, 0.119], ["O", 0.6771, 0.6406, 0.6047], ["Ca", 0.2019, 0.1247, 0.5819], ["O", 0.5632, 0.2503, 0.3467], ["O", 0.0214, 0.4493, 0.7172], ["Y", 0.0187, 0.9046, 0.0771], ["O", 0.8838, 0.7314, 0.4044], ["O", 0.1156, 0.7973, 0.2098], ["O", 0.8918, 0.7809, 0.1571], ["Y", 0.3448, 0.6654, 0.6821], ["Y", 0.1767, 0.155, 0.1013], ["O", 0.8219, 0.2187, 0.4463], ["O", 0.3123, 0.0581, 0.2019], ["Y", 0.9564, 0.0113, 0.7989], ["O", 0.633, 0.8933, 0.8449], ["O", 0.0148, 0.2687, 0.1472], ["Y", 0.7255, 0.7971, 0.6989], ["O", 0.342, 0.8068, 0.2702], ["Y", 0.0066, 0.8434, 0.5602], ["O", 0.6424, 0.7629, 0.0589], ["O", 0.4996, 0.4042, 0.0717], ["O", 0.9512, 0.9772, 0.4368], ["O", 0.9132, 0.3192, 0.9205], ["O", 0.3197, 0.2757, 0.4877], ["O", 0.9827, 0.5239, 0.1631], ["Y", 0.0984, 0.6418, 0.8969], ["Y", 0.3419, 0.1863, 0.8513], ["Y", 0.0217, 0.6564, 0.2852], ["O", 0.214, 0.5588, 0.0112], ["O", 0.9146, 0.6767, 0.65], ["O", 0.1752, 0.6897, 0.7385], ["O", 0.4478, 0.5899, 0.8204], ["Y", 0.8469, 0.8914, 0.3052], ["O", 0.7524, 0.1229, 0.8929], ["Y", 0.6773, 0.1275, 0.2534], ["Y", 0.8896, 0.1769, 0.0441], ["O", 0.6163, 0.9399, 0.6119], ["O", 0.8345, 0.0389, 0.1691], ["O", 0.9226, 0.5857, 0.9335], ["Y", 0.4184, 0.0004, 0.0639], ["Ca", 0.0928, 0.5846, 0.5948], ["O", 0.8563, 0.9261, 0.6593], ["Y", 0.7755, 0.0487, 0.5368], ["Y", 0.4307, 0.9209, 0.5808], ["Ca", 0.856, 0.4347, 0.0584], ["O", 0.703, 0.6565, 0.8351], ["Y", 0.9535, 0.3208, 0.5594], ["Y", 0.139, 0.4263, 0.1341], ["O", 0.2308, 0.2589, 0.7195], ["Y", 0.8628, 0.5354, 0.7673], ["O", 0.5068, 0.1232, 0.939], ["O", 0.4158, 0.7361, 0.5246], ["Y", 0.8099, 0.7227, 0.9969], ["Y", 0.5857, 0.0577, 0.7674], ["O", 0.7065, 0.9867, 0.3776], ["O", 0.2358, 0.2978, 0.2451], ["O", 0.1013, 0.9561, 0.6925], ["O", 0.4095, 0.8169, 0.0301], ["Y", 0.6611, 0.3202, 0.4981], ["Ca", 0.7069, 0.9649, 0.0129], ["O", 0.4018, 0.8256, 0.7516], ["O", 0.1356, 0.8048, 0.9663], ["Ca", 0.5488, 0.5932, 0.4752], ["O", 0.95, 0.1858, 0.7042], ["Y", 0.598, 0.2885, 0.9787], ["Ca", 0.3653, 0.4533, 0.9509], ["Y", 0.5269, 0.7525, 0.9027], ["Ca", 0.2369, 0.9009, 0.8286], ["Ca", 0.3783, 0.174, 0.3412], ["Ca", 0.2582, 0.7268, 0.1065], ["O", 0.7897, 0.4116, 0.6321], ["O", 0.8801, 0.8792, 0.9294], ["O", 0.3079, 0.0091, 0.4611], ["Y", 0.8225, 0.5779, 0.4912], ["Ca", 0.5568, 0.4324, 0.2481], ["O", 0.4602, 0.3416, 0.8143], ["O", 0.084, 0.2373, 0.4618], ["Y", 0.597, 0.5003, 0.7512], ["O", 0.5785, 0.005, 0.159], ["O", 0.0808, 0.0299, 0.2111], ["O", 0.19, 0.5445, 0.2864], ["O", 0.2771, 0.5186, 0.5492], ["Ca", 0.0804, 0.302, 0.8317], ["Y", 0.3053, 0.6643, 0.3832], ["O", 0.6776, 0.1793, 0.6479], ["O", 0.4036, 0.0679, 0.7082], ["O", 0.1375, 0.7457, 0.4568], ["Y", 0.3612, 0.3665, 0.6344], ["O", 0.7049, 0.4067, 0.869], ["O", 0.4733, 0.6038, 0.3006], ["Y", 0.7959, 0.2627, 0.779], ["Y", 0.2111, 0.9315, 0.3123], ["O", 0.9937, 0.4825, 0.4603], ["O", 0.6914, 0.4799, 0.3967], ["O", 0.5309, 0.4333, 0.5886], ["O", 0.2246, 0.3043, 0.978]]}, "structure_after_r2scan": {"lattice_angstrom": [[11.964, -0.242, -0.012], [-0.242, 11.462, 0.195], [-0.012, 0.195, 11.566]], "sites_fractional": [["O", 0.267, 0.0464, 0.959], ["Ca", 0.9801, 0.1538, 0.3185], ["Y", 0.1939, 0.3818, 0.402], ["O", 0.0269, 0.083, 0.9582], ["Ca", 0.52, 0.7876, 0.2119], ["O", 0.7344, 0.2708, 0.1169], ["O", 0.6805, 0.6424, 0.6098], ["Ca", 0.2025, 0.1219, 0.5783], ["O", 0.5653, 0.2512, 0.3439], ["O", 0.0194, 0.4393, 0.7119], ["Y", 0.0199, 0.8995, 0.076], ["O", 0.8948, 0.7353, 0.4117], ["O", 0.1179, 0.7954, 0.2059], ["O", 0.8921, 0.7772, 0.1612], ["Y", 0.3455, 0.6666, 0.6866], ["Y", 0.1751, 0.1543, 0.0978], ["O", 0.817, 0.2199, 0.438], ["O", 0.3074, 0.0637, 0.2003], ["Y", 0.9618, 0.0038, 0.7935], ["O", 0.6293, 0.8941, 0.8512], ["O", 0.011, 0.2725, 0.1386], ["Y", 0.7182, 0.7997, 0.7078], ["O", 0.3418, 0.8139, 0.2694], ["Y", 0.0016, 0.8398, 0.5567], ["O", 0.6431, 0.7608, 0.0687], ["O", 0.5083, 0.4058, 0.07], ["O", 0.9446, 0.9817, 0.437], ["O", 0.9108, 0.3268, 0.9104], ["O", 0.3205, 0.2778, 0.4824], ["O", 0.9969, 0.5264, 0.1635], ["Y", 0.0958, 0.6411, 0.8984], ["Y", 0.3412, 0.187, 0.8499], ["Y", 0.0266, 0.6519, 0.2942], ["O", 0.2188, 0.5601, 0.0055], ["O", 0.9237, 0.6662, 0.6542], ["O", 0.1796, 0.6882, 0.741], ["O", 0.4502, 0.5912, 0.8204], ["Y", 0.8461, 0.8906, 0.3058], ["O", 0.7384, 0.127, 0.9], ["Y", 0.6793, 0.1287, 0.2571], ["Y", 0.8874, 0.1736, 0.0366], ["O", 0.615, 0.9407, 0.617], ["O", 0.8302, 0.0403, 0.1707], ["O", 0.92, 0.587, 0.9385], ["Y", 0.4129, 0.0011, 0.0691], ["Ca", 0.095, 0.5834, 0.5964], ["O", 0.8565, 0.9185, 0.6588], ["Y", 0.7759, 0.0467, 0.5375], ["Y", 0.433, 0.9261, 0.5776], ["Ca", 0.872, 0.4263, 0.0716], ["O", 0.6957, 0.6555, 0.8455], ["Y", 0.9519, 0.3216, 0.5525], ["Y", 0.1435, 0.4284, 0.1326], ["O", 0.2287, 0.2556, 0.7166], ["Y", 0.8677, 0.5191, 0.7766], ["O", 0.4998, 0.1246, 0.9389], ["O", 0.4217, 0.7384, 0.5262], ["Y", 0.8058, 0.7175, 0.0026], ["Y", 0.5784, 0.0578, 0.7708], ["O", 0.7069, 0.9777, 0.3797], ["O", 0.2308, 0.2971, 0.2428], ["O", 0.1014, 0.9559, 0.688], ["O", 0.4128, 0.8147, 0.0345], ["Y", 0.6611, 0.3219, 0.4962], ["Ca", 0.7024, 0.9611, 0.0208], ["O", 0.4011, 0.8308, 0.7506], ["O", 0.1321, 0.8066, 0.9625], ["Ca", 0.5549, 0.6016, 0.4757], ["O", 0.9394, 0.1769, 0.6988], ["Y", 0.6026, 0.2864, 0.9808], ["Ca", 0.3686, 0.4523, 0.9537], ["Y", 0.5272, 0.7475, 0.913], ["Ca", 0.2383, 0.9003, 0.8224], ["Ca", 0.3785, 0.1767, 0.3382], ["Ca", 0.2566, 0.7254, 0.1086], ["O", 0.7949, 0.4095, 0.6231], ["O", 0.8752, 0.8798, 0.9314], ["O", 0.3089, 0.0114, 0.4595], ["Y", 0.824, 0.5797, 0.5002], ["Ca", 0.5582, 0.4427, 0.2481], ["O", 0.4561, 0.3464, 0.8137], ["O", 0.0813, 0.2389, 0.4614], ["Y", 0.5953, 0.5033, 0.7517], ["O", 0.5742, 0.0072, 0.1614], ["O", 0.0757, 0.0267, 0.2118], ["O", 0.1966, 0.5479, 0.2847], ["O", 0.2764, 0.5196, 0.5507], ["Ca", 0.0792, 0.2913, 0.8287], ["Y", 0.31, 0.6657, 0.3873], ["O", 0.6753, 0.1778, 0.6446], ["O", 0.4029, 0.0744, 0.7044], ["O", 0.1414, 0.7534, 0.4538], ["Y", 0.3637, 0.3666, 0.6312], ["O", 0.7036, 0.3999, 0.8569], ["O", 0.4701, 0.6069, 0.3041], ["Y", 0.793, 0.2568, 0.773], ["Y", 0.2086, 0.9278, 0.3148], ["O", 0.9929, 0.4921, 0.4544], ["O", 0.6914, 0.4908, 0.3954], ["O", 0.5329, 0.4333, 0.5848], ["O", 0.2258, 0.3041, 0.9734]]}, "run_times": ["r²SCAN and HSE06 on the channel's crystal in our DFT code (4 atoms): 11 s on 16 vCPUs (Intel Xeon).", "melt, quench and vibrations of the glass with PET-MAD, 6 runs (101 atoms): 851 to 2,012 s each on 4 vCPUs (AMD EPYC, Intel Xeon).", "r²SCAN relaxation of the glass in our DFT code, 6 runs (101 atoms): 153 to 250 s each on 16 vCPUs (AMD EPYC, Intel Xeon).", "levels of the glass in our DFT code, once with HSE06 and twice with dielectric-dependent PBE0, 6 runs (101 atoms): 224 to 438 s each on 16 vCPUs (AMD EPYC, Intel Xeon).", "melt and quench of the insulator on the channel with PET-MAD, 10 runs (285 atoms): 1,092 to 7,835 s each on 16 vCPUs (AMD EPYC, Intel Xeon).", "r²SCAN relaxation of the stack in our DFT code, 10 runs (375 atoms): 367 to 908 s each on 16 vCPUs (AMD EPYC, Intel Xeon)."]}